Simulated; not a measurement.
{"formula": "Sc2Ni3Rh3", "space_group": "Pmmm", "property": "magnetocrystalline anisotropy and orbital moments", "method": {"name": "r²SCAN with spin–orbit coupling, in the projected form, by second variation, summed by tetrahedra", "program": "dft", "known_error": "On 20 ferromagnetic metals in our tests, given their measured structures and orders, it had the measured easy direction for 16 and the anisotropy constant within a factor of two for 10, but another order can reverse its sign. r²SCAN has no unique form for spins that can tilt. On 60 random magnets with small cells, in the DFT code but with smearing, older PAW data and coarser k-meshes, the spin–orbit part in its multicollinear form, which we trust less, differed from the projected form's by a median of 21%, and had the other sign for 6. In the projected form, second variation came within 10% of self-consistent runs for 56 of the 58 of those that had both."}, "notes": ["The anisotropy field is 2K/M, the magnetic hardness is √(K/μ₀M²), and the bound on the energy product is for a coercivity as large as that field.", "The anisotropy is for 0 K, and includes the dipolar energy. We haven't tested the orbital moments against measurements.", "An element's sites are numbered as they come in the structure.", "The remaining notes are on the crystal's structure and ground state.", "r²SCAN can give a metal moments that are too large, or that the real one lacks, and can choose the wrong order."], "values": {"anisotropy_constant_MJ_per_m3": 0.25, "anisotropy_energy_meV_per_magnetic_atom": 0.034, "easy_axis": "b", "hard_axis": "c", "direction_is_clear_of_the_k_point_error": true, "anisotropy_field_T": 2.4, "magnetic_hardness_parameter": 2.1, "bound_on_the_energy_product_kJ_per_m3": 14, "spin_magnetisation_T": 0.27, "orbital_moments_μB": {"spins along b": {"Ni1": 0.038, "Ni2": 0.043, "Rh1": 0.028, "Rh2": 0.027, "Rh3": 0.033}, "spins along a": {"Ni1": 0.034, "Ni2": 0.043, "Rh1": 0.025, "Rh2": 0.028, "Rh3": 0.03}}}, "structure": {"cell": {"a": 3.831, "b": 3.883, "c": 7.393}, "sites": [["Sc", "2q", 0, 0, 0.248], ["Ni", "1e", 0, 0.5, 0], ["Ni", "2t", 0.5, 0.5, 0.2436], ["Rh", "1b", 0.5, 0, 0], ["Rh", "1d", 0.5, 0, 0.5], ["Rh", "1g", 0, 0.5, 0.5]], "relaxed_in": "r²SCAN", "starting_structure": "a calculated one from the Alexandria database"}, "ground_state": {"method": "r²SCAN", "program": "dft", "energy_above_hull_meV_per_atom": 55, "magnetic_order": "ferromagnetic"}, "notes_on_the_results": {"notes": ["Spin–orbit coupling is added to the collinear state by second variation. In r²SCAN the spin moments within atomic spheres are Sc −0.08, Ni1 0.60, Ni2 0.69, Rh1 0.35, Rh2 0.33, Rh3 0.36 μB. The magnetic atoms are taken to be those of Ni1, Ni2, Rh1 and Rh3.", "The easiest direction is b. Spins along a cost 0.0345 meV per magnetic atom more, and along c, the hardest, 0.0616. The barrier between the first two is K = 0.251 MJ/m³, to within about 0.032 from the k-points and how they are summed.", "In meV per magnetic atom, the energy along a less that along b is made of +0.0353 from spin–orbit coupling in second variation with smearing, −0.0003 from removing the smearing and −0.0005 from the dipolar fields between the atoms (without a sample's shape). Half the change in each element's spin–orbit energy is Sc +0.0000, Ni −0.0166, Rh +0.0515. That splits what two elements cause together equally between them, and would add up to the first part if second order were exact.", "Orbital moments are means over a site's atoms, projected on orthogonalised (Löwdin) atomic orbitals, in second variation, and positive where parallel to the atom's spin.", "The dipolar part is summed over the spin density of the run without spin–orbit coupling. It leaves out each atom's field on itself, taking an atom to be all the points that lie nearest to it.", "In its projected form, r²SCAN sees the spin density only along the direction that is being tested, so a tilt of the spins away from that direction has no exchange field.", "The finest k-mesh has 3,920 points. The directions' energies are summed on it by tetrahedra, which have no smearing but converge more slowly with the k-mesh. The density, the spin and orbital moments and the elements' shares have a Gaussian smearing of 0.1 eV. The PAW data and the cutoff, of 528 eV, are the defaults of the DFT code."]}, "run_times": {"this_property": ["r²SCAN single point (8 atoms, 490 k-points, spin-polarised): 54 s on 4 vCPUs (Intel Xeon).", "NumPy and SciPy, dipolar sum over the spin density: 8 s on 4 vCPUs (Intel Xeon).", "r²SCAN single point with force-theorem magnetic anisotropy, continued from the converged state (8 atoms, 490 k-points, 3,920-point k-mesh for the non-self-consistent bands, spin-polarised): 8.0 min on 4 vCPUs (Intel Xeon).", "Together these used 36 vCPU-minutes."]}}